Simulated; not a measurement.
{"formula": "CsRbNaSb", "space_group": "P-3m1", "property": "Bader charges", "method": {"name": "r²SCAN+rVV10, with Bader's analysis of the density", "program": "our DFT code", "known_error": "In our tests on over 100 crystals, our DFT code's and VASP's mean charges of an element differed by 0.01 e in the median, and by about 0.3 e at most, in perchlorates, where our DFT code's match a calculation with all the electrons."}, "notes": ["A Bader charge is not an oxidation state: in a salt it's usually smaller, and in an alloy it also counts how the atoms share the space.", "Our own script averages the atoms' charges, and gives any maximum of the density on a bond between two like atoms of a non-metal or metalloid to those atoms.", "The values leave out spin–orbit coupling.", "The remaining notes are on the crystal's structure and ground state.", "Without spin–orbit coupling, a narrow gap in r²SCAN+rVV10 of a compound of Sb, Te, Hg or Tl can be too wide as well as too narrow.", "With spin–orbit coupling a gap in r²SCAN+rVV10 is usually too narrow, so it needn't be nearer the real one than the gap without."], "structure": {"cell": {"a": 5.722, "c": 11.974}, "sites": [["Cs", "2d", "1/3", "2/3", 0.0886], ["Rb", "2d", "1/3", "2/3", 0.4167], ["Na", "2c", 0, 0, 0.2646], ["Sb", "2d", "1/3", "2/3", 0.7398]], "relaxed_in": "r²SCAN+rVV10", "starting_structure": "a calculated one from the Open Quantum Materials Database"}, "values": {"mean_charges_e": {"Cs": 0.62, "Rb": 0.68, "Na": 0.75, "Sb": -2.05}, "mean_basin_volumes_Å3": {"Cs": 43.2, "Rb": 33.7, "Na": 14.5, "Sb": 75.7}}, "ground_state": {"method": "r²SCAN+rVV10", "program": "our DFT code", "energy_above_hull_meV_per_atom": 2, "magnetic_order": "none"}, "run_times": {"this_property": ["Our DFT code, r²SCAN+rVV10 single point with Bader charges (8 atoms, 196 k-points): 48 s on 4 vCPUs (Intel Xeon)."]}}